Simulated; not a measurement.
{"formula": "YbCu3Mn4O12", "space_group": "Im-3", "property": "magnetic ground state among collinear orders", "method": {"name": "r²SCAN+U (U = 3 eV on Cu and 1.7 eV on Mn)", "program": "dft", "known_error": "On oxides and halides with a U in our tests, it told rightly whether a magnet has a net moment or is an antiferromagnet in 158 of 184, missed measured ordered moments by 0.3 μB on average, and gave an order to 10 of 11 that really have none."}, "notes": ["The moments are spins alone, and a site's is that within a sphere whose radius is about 0.4 of its atom's shortest bond.", "The values with spin–orbit coupling rest on a further run, with no atom moved and the spins started along c. All the others leave it out.", "The polarisation is averaged over about 0.1 eV.", "r²SCAN binds trivalent Yb too weakly, by about 0.6 eV for each Yb atom beyond its usual error, and divalent YbCl₂ by 0.4, in our tests against measurement. It also puts Yb's filled 4f levels too high, which narrows the gap of a compound of divalent Yb or closes it."], "caution": "Some of these results are doubtful; see the notes after them.", "values": {"magnetic_order": "ferrimagnetic", "kind_of_order_is_decided_in_this_method": true, "net_moment_μB_per_formula_unit": 11.0, "magnetisation_T": 0.67, "site_moments_μB": {"Yb": -0.77, "Cu": [0.68, -0.67], "Mn": 2.85, "O": [0.03, -0.09]}, "spin_polarisation_at_fermi_level_percent": 100, "whole_band_gap_of_the_insulating_spin_eV": 1.63, "with_spin_orbit": {"sizes_of_spin_moments_μB": {"Yb": 0.7, "Cu": 0.67, "Mn": 2.85}, "net_spin_moment_μB_per_formula_unit": 11.09}, "without_it_on_the_same_k_points": {"sizes_of_spin_moments_μB": {"Yb": 0.77, "Cu": 0.67, "Mn": 2.85}, "net_spin_moment_μB_per_formula_unit": 11.0}}, "structure": {"cell": {"a": 7.25}, "sites": [["Yb", "2a", 0, 0, 0], ["Cu", "6b", 0, 0.5, 0.5], ["Mn", "8c", 0.25, 0.25, 0.25], ["O", "24g", 0, 0.1784, 0.2978]], "relaxed_in": "r²SCAN+U (U = 3 eV on Cu and 1.7 eV on Mn)", "starting_structure": "a calculated one from the Materials Project"}, "ground_state": {"method": "r²SCAN+U", "program": "dft", "energy_above_hull_meV_per_atom": 14}, "notes_on_the_results": {"notes": ["By their coarse meshes of k-points, the list's energies can be several meV off.", "Cu and Mn spins are opposed in 2/3 of the Cu–Mn pairs at 3.14 Å and in 2/3 of the Cu–Cu pairs at 3.63 Å. The pairs of Cu and Mn spins that O bridges at over 140° are Mn–O–Mn at 3.63 Å (142°), all parallel.", "This is the lowest state found from 34 collinear starts. The list's distances and energies, per Yb or Cu or Mn atom, are from rougher runs with fewer k-points, on the structure relaxed from parallel spins. With the two compared states relaxed and with the full k-points, this state lies 52 meV per Yb or Cu or Mn atom below the state that parallel spins led to. Some spins of a parallel start turned over by themselves, so there is no relaxed parallel state to compare with. The list leaves out further states, from +6.3 up.", "In its magnetic order, a distortion strains the crystal by up to 0.5%, which is averaged out in the structure that is given.", "The electrons with a U may settle in several states, and this is the lowest that a search found in this cell. A run that starts from free atoms' orbitals, with high parallel spins, ends instead in another metallic state. That lies 8 meV per atom above the lowest state that a search of the orbitals finds, with both on a starting guess that a learned potential had relaxed and DFT hadn't.", "It is a half-metal, with its gap in the minority spin.", "The crystal comes out as a metal with its U, which suits insulators: a U favours moments, and an order of charges or orbitals that would open a gap can be missed."]}}